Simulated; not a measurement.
{"formula": "Mg2Rh5GaSi2", "space_group": "P4/mbm", "property": "plasma frequency and Fermi velocity", "method": {"name": "r²SCAN", "program": "The DFT code and BoltzTraP2 26.3.1", "known_error": "In our tests on 28 metals, its plasma frequencies missed the measured ones by 13% in the median and were mostly too high, most of all in the magnets Fe and FeSn, at 1.7 and 2.6 times the measured."}, "notes": ["BoltzTraP2 interpolated the bands from 200 irreducible k-points. The sums over the Fermi surface are at 300 K, without spin–orbit coupling. The plasma frequency is Drude's, unscreened. All electrons are taken to have one mean free path λ, which isn't calculated. Correlations that make electrons heavier are left out."], "values": {"plasma_frequency_eV": 3.19, "rms_fermi_velocity_1e5_m_per_s": 4.33, "resistivity_times_mean_free_path_1e-16_ohm_m2": 23.6, "lowest_plasma_frequency_eV": 2.08, "highest_plasma_frequency_eV": 4.68, "resistivity_times_mean_free_path_along_best_axis_1e-16_ohm_m2": 11.4, "resistivity_times_mean_free_path_along_worst_axis_1e-16_ohm_m2": 51.1}, "structure": {"cell": {"a": 9.546, "c": 3.191}, "sites": [["Mg", "4g", 0.1707, 0.6707, 0], ["Rh", "2c", 0, 0.5, 0.5], ["Rh", "8j", 0.0734, 0.2028, 0.5], ["Ga", "2a", 0, 0, 0], ["Si", "4g", 0.3699, 0.8699, 0]], "relaxed_in": "r²SCAN", "starting_structure": "a calculated one from the Alexandria database"}, "ground_state": {"method": "r²SCAN", "program": "dft", "energy_above_hull_meV_per_atom": 20, "magnetic_order": "none"}, "notes_on_the_results": {"notes": ["The plasma frequency is 2.08 eV in the ab plane and 4.68 along c, with a root mean square of 3.19. On their own k-mesh, these sums have 0.30 states per eV and atom at the Fermi level.", "The resistivity times λ is 51.1 × 10⁻¹⁶ Ω m² in the ab plane and 11.4 along c, with a harmonic mean of 23.6."]}, "run_times": {"this_property": ["r²SCAN single point with band energies, 5 runs (20 atoms, 144 k-points): from 19 s (bands at 42 k-points) to 29 s (bands at 200 k-points) on 16 vCPUs, summing to 2.0 min.", "BoltzTraP2, band interpolation and Boltzmann transport, 3 runs (20 atoms, 10 bands): from 2 s (42 irreducible k-points) to 3 s (200 irreducible k-points) on 4 vCPUs (AMD EPYC), summing to 8 s.", "Together these used 33 vCPU-minutes."]}}